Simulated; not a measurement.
{"formula": "Hf2Ga3Al3", "space_group": "Pmmm", "property": "orbital make-up of the electronic states", "method": {"name": "r²SCAN, with Löwdin's projections of the states", "program": "our DFT code", "known_error": "In our tests on 61 crystals, our DFT code and VASP agreed within 0.05 eV on a centre and 1 point on a share nine times in ten, but another choice of orbitals often changes a share by 10 to 60% of itself, and typically moves a centre by 0.1 eV, or by 0.3 for an early metal's d and 0.7 for a metal's p."}, "notes": ["Our DFT code projects the states on free atoms' orbitals, made orthogonal by Löwdin's method, and our own script averages over energy, so counts and shares are approximate.", "A shell's centre is the mean energy of the middle 80% of its filled states, over all its element's atoms, and its marks are the means around their 10% and 90% points. Its count includes its share of the bonds, so a formally empty shell has one too.", "Energies are from the Fermi level, and states are counted down to −17 eV. A shell may have gaps between its marks, so its centre is a mean and needn't be a level. Weight in a distant band can pull a mark far out, and the centre too.", "Densities of states are of both spins, and are converged to about 5%, except beside narrow peaks and in dips. Those at the Fermi level are averaged over about 0.1 eV, so beside a steep edge they take in its tail.", "The rest of the states lies in shells that aren't named, such as most elements' outer s, or in no orbital, as between the atoms. Most metals' empty p shells aren't projected on, so their neighbours' counts and shares take in part of that weight.", "These states are calculated without spin–orbit coupling, which would split Hf 5d."], "structure": {"cell": {"a": 4.007, "b": 4.059, "c": 8.202}, "sites": [["Hf", "2q", 0, 0, 0.2439], ["Ga", "1b", 0.5, 0, 0], ["Ga", "2t", 0.5, 0.5, 0.2599], ["Al", "1d", 0.5, 0, 0.5], ["Al", "1e", 0, 0.5, 0], ["Al", "1g", 0, 0.5, 0.5]], "relaxed_in": "r²SCAN", "starting_structure": "a calculated one from the Alexandria database"}, "values": {"filled_shells": {"Hf 5d": {"electrons_per_atom": 3.5, "centre_eV": -3.11, "lower_mark_eV": -6.9, "upper_mark_eV": -0.7}, "Ga 4s": {"electrons_per_atom": 1.0, "centre_eV": -7.23, "lower_mark_eV": -10.5, "upper_mark_eV": -2.4}, "Ga 4p": {"electrons_per_atom": 2.1, "centre_eV": -4.3, "lower_mark_eV": -8.7, "upper_mark_eV": -1.4}, "Al 3p": {"electrons_per_atom": 2.0, "centre_eV": -4.54, "lower_mark_eV": -9.3, "upper_mark_eV": -1.3}}, "states_at_the_fermi_level_per_eV_per_atom": 0.41, "mean_states_per_eV_per_atom_in_ranges_from_the_fermi_level": {"−1.5 to 0 eV": 0.28, "−0.3 to 0 eV": 0.35, "0 to 0.3 eV": 0.48, "0 to 1.5 eV": 0.51}, "shares_at_the_fermi_level_percent": {"Hf 5d": 40, "Ga 4p": 21, "Al 3p": 17, "Ga 4s": 8, "the rest": 14}, "states_at_the_fermi_level_per_eV_per_atom_of_its_element": {"Hf 5d": 0.66, "Ga 4s": 0.094, "Ga 4p": 0.23, "Al 3p": 0.19}}, "ground_state": {"method": "r²SCAN", "program": "our DFT code", "energy_above_hull_meV_per_atom": 63, "magnetic_order": "none"}, "notes_on_the_results": {"notes": ["Within 1.5 eV of the Fermi level the density of states, per eV and atom and averaged over about 0.1 eV, is highest (0.67) at +1.15 eV. Within 1.5 eV of the Fermi level it is lowest (0.24) at −0.55 eV."]}, "run_times": {"this_property": ["Our DFT code, r²SCAN single point with density of states (8 atoms, 405 k-points, 2,048-point k-mesh for the density of states): 21 s on 16 vCPUs (AMD EPYC)."]}}